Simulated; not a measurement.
{"formula": "ScIn3S6", "space_group": "P2_1/m", "property": "electric field gradients and quadrupole couplings", "method": {"name": "r²SCAN", "program": "dft", "known_error": "In our tests on 74 crystals, 83 quadrupole couplings of various elements lay typically 10% from the measured ones, and within 25% four times in five, though small ones can be far off."}, "notes": ["The gradients are for atoms at rest. Vzz is the tensor's principal value of largest size. A coupling is the size of eQVzz/h, for the isotope's tabulated quadrupole moment Q (Stone, IAEA, INDC(NDS)-0833, 2021). A site's number counts its element's sites in the structure's order.", "Spin–orbit coupling is left out, which can move the gradients at and beside In. In our tests it moved some heavy elements' by next to nothing, and Bi's in Bi₂Se₃ by over half.", "The remaining notes are on the crystal's structure and ground state.", "The gap in r²SCAN is typically 20 to 30% too narrow, by our tests."], "caution": "Some of these results are doubtful; see the notes after them.", "structure": {"cell": {"a": 10.662, "b": 3.8, "c": 11.128, "beta": 111.35}, "sites": [["Sc", "2e", 0.1909, 0.25, 0.0446], ["In", "2e", 0.3345, 0.25, 0.4309], ["In", "2e", 0.5907, 0.25, 0.166], ["In", "2e", 0.9843, 0.25, 0.7031], ["S", "2e", 0.1067, 0.25, 0.4537], ["S", "2e", 0.2392, 0.25, 0.8047], ["S", "2e", 0.5646, 0.25, 0.3973], ["S", "2e", 0.5963, 0.25, 0.929], ["S", "2e", 0.7678, 0.25, 0.7552], ["S", "2e", 0.9608, 0.25, 0.093]], "relaxed_in": "r²SCAN", "starting_structure": "a calculated one from the Alexandria database"}, "values": {"sites": {"Sc": {"Vzz_1e21_V_per_m2": 1.04, "asymmetry": 0.38, "isotope": "45Sc", "quadrupole_coupling_size_MHz": 5.52, "highest_NQR_line_MHz": 1.17}, "In1": {"Vzz_1e21_V_per_m2": -8.42, "asymmetry": 0.08, "Vzz_axis": "along a (towards a neighbouring S)", "isotope": "115In", "quadrupole_coupling_size_MHz": 157, "highest_NQR_line_MHz": 26.2}, "In2": {"Vzz_1e21_V_per_m2": 2.63, "asymmetry": 0.85, "Vzz_axis": "at 87° to its shortest bond (to S)", "isotope": "115In", "quadrupole_coupling_size_MHz": 49.2, "highest_NQR_line_MHz": 7.69}, "In3": {"Vzz_1e21_V_per_m2": 5.04, "asymmetry": 0.41, "Vzz_axis": "along c", "isotope": "115In", "quadrupole_coupling_size_MHz": 94.2, "highest_NQR_line_MHz": 15.5}, "S1": {"Vzz_1e21_V_per_m2": -4.96, "asymmetry": 0.52, "isotope": "33S", "quadrupole_coupling_size_MHz": 8.33, "highest_NQR_line_MHz": 4.34}, "S2": {"Vzz_1e21_V_per_m2": -6.68, "asymmetry": 0.86, "isotope": "33S", "quadrupole_coupling_size_MHz": 11.2, "highest_NQR_line_MHz": 6.26}, "S3": {"Vzz_1e21_V_per_m2": 3.97, "asymmetry": 0.6, "isotope": "33S", "quadrupole_coupling_size_MHz": 6.66, "highest_NQR_line_MHz": 3.52}, "S4": {"Vzz_1e21_V_per_m2": -2.99, "asymmetry": 0.46, "isotope": "33S", "quadrupole_coupling_size_MHz": 5.01, "highest_NQR_line_MHz": 2.59}, "S5": {"Vzz_1e21_V_per_m2": -1.45, "asymmetry": 0.31, "isotope": "33S", "quadrupole_coupling_size_MHz": 2.43, "highest_NQR_line_MHz": 1.24}, "S6": {"Vzz_1e21_V_per_m2": 1.81, "asymmetry": 0.99, "isotope": "33S", "quadrupole_coupling_size_MHz": 3.03, "highest_NQR_line_MHz": 1.75}}}, "ground_state": {"method": "r²SCAN", "program": "dft", "energy_above_hull_meV_per_atom": 85, "magnetic_order": "none"}, "notes_on_the_results": {"notes": ["By Löwdin's projections, In1's p orbital along the axis of Vzz holds 0.53 electrons, and the two across it 0.50 each on average; In2's p orbital along the axis of Vzz holds 0.51 electrons, and the two across it 0.52 each on average; In3's p orbital along the axis of Vzz holds 0.51 electrons, and the two across it 0.52 each on average. These counts move charge from anions to cations, so they compare only between sites with like neighbours, and to about 0.03 electron. In our tests an imbalance of under 0.2 electron followed the gradient poorly.", "Where the asymmetry is near 1, Vzz's sign and axis say little."]}, "run_times": {"this_property": ["r²SCAN single point with electric field gradients (20 atoms, 90 k-points): 8 s on 16 vCPUs (AMD EPYC).", "r²SCAN single point (20 atoms, 90 k-points): 17 s on 16 vCPUs (AMD EPYC).", "Together these used 6.7 vCPU-minutes."]}}